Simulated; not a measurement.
{"formula": "KPu2F6", "space_group": "I4/mmm", "property": "relaxed structure and formation energy", "method": {"name": "r²SCAN", "program": "dft", "known_error": "On compounds of Pa to Cm in our tests, with or without rVV10, it missed over 50 measured formation enthalpies by 0.07 to 0.08 eV per atom and 147 volumes by 2.2% on average."}, "notes": ["A learned potential took the relaxation's first steps, and DFT finished it. No distortion of lower symmetry was looked for, except any that an order of spins or orbitals brings, so the crystal may be unstable against one.", "The values with spin–orbit coupling rest on a further run, with no atom moved and the spins started along c. All the others leave it out. With Pa to Cm we haven't tested the coupling's effect on the formation energy against measurement, and it can differ much between functionals and between programs.", "The hull is built from a list of measured and predicted phases of these elements, in the same method. Most of those were relaxed by a learned potential and then loosely by DFT, which in a few left the potential's cell as it was.", "In our tests the cohesive energies of Th to Cm missed by up to 1 eV per atom.", "The density takes Pu's mass number as 244.", "The states at the Fermi level are averaged over about 0.1 eV.", "A label such as F1 counts that element's sites, in the structure's order.", "The formation energy is relative to bcc K, distorted δ-Pu (not its usual form, antiferromagnetic in r²SCAN, unlike the real metal) and F₂ molecules.", "Our list of phases has no other structure of this formula, so none was compared.", "A partly filled 5f shell has several states in r²SCAN, and a calculation can end in one that is up to 0.1 eV per atom above the lowest, with another gap and another ranking of the magnetic orders. In our tests, r²SCAN's volumes for metals with moments on plutonium ran from 6% too small to 10% too large.", "The moments on plutonium are the spins alone, without the orbital moment, which opposes the spin and is usually as large or larger. The real moments on plutonium, and their order, may be quite different, and in many such metals they vanish. With five 5f electrons plutonium's real moment is about 1 μB at most, and with six it is zero, so a larger spin here doesn't mean a larger real moment.", "Plutonium has no stable isotope, so this crystal is radioactive.", "DFT can miss strong correlation in the 5f bands of plutonium, so the real states at the Fermi level may be quite different.", "Without a U, r²SCAN can turn an insulating oxide or halide with moments into a metal.", "r²SCAN can give a metal moments that are too large, or that the real one lacks, and can choose the wrong order."], "caution": "Some of these results are doubtful; see the notes after them.", "values": {"formation_energy_eV_per_atom": -3.77, "energy_above_hull_meV_per_atom": 8, "cohesive_energy_eV_per_atom": 5.17, "band_gap_eV": 0.0, "states_at_fermi_level_per_eV_per_atom": 0.69, "unenhanced_sommerfeld_coefficient_mJ_per_K2_per_mol_of_atoms": 1.64, "density_g_per_cm3": 7.03, "volume_Å3_per_atom": 16.82, "magnetic_order": "antiferromagnetic", "kind_of_order_is_decided_in_this_method": false, "net_moment_μB_per_formula_unit": 0.0, "formation_energy_with_spin_orbit_eV_per_atom": -3.712, "band_gap_with_spin_orbit_eV": 0.0, "states_at_fermi_level_with_spin_orbit_per_eV_per_atom": 0.88, "dimensions_of_bonding": 3, "is_polar": false, "nearest_neighbours_Å": {"Pu–F": 2.39, "K–F": 2.68}, "neighbours": {"K": "8 F at 2.68 Å [KF₈ cube]", "Pu": "8 F (4 at 2.39 and 4 at 2.57 Å) [PuF₈ cube]", "F1": "4 Pu at 2.57 Å", "F2": "2 Pu at 2.39 Å (117° apart) and 2 K at 2.68 Å"}, "lowest_mixture_of_other_formulas": [{"formula": "KPuF4", "space_group": "Pnma", "share_of_atoms": 0.667, "formation_energy_eV_per_atom": -3.803, "structure_is_by_analogy": true}, {"formula": "PuF3", "space_group": "P6_3cm", "share_of_atoms": 0.296, "formation_energy_eV_per_atom": -4.194, "structure_is_by_analogy": true}, {"formula": "Pu", "space_group": "C2/m", "share_of_atoms": 0.037, "formation_energy_eV_per_atom": -0.025, "lies_below_the_elements_reference": true, "structure_is_from": "the Materials Project"}], "energy_above_that_mixture_meV_per_atom": 8}, "structure": {"cell": {"a": 4.084, "c": 18.155}, "sites": [["K", "2a", 0, 0, 0], ["Pu", "4e", 0, 0, 0.3356], ["F", "4d", 0, 0.5, 0.25], ["F", "8g", 0, 0.5, 0.096]], "relaxed_in": "r²SCAN", "before_relaxation": {"source": "a calculated one from the Alexandria database", "space_group": "I4/mmm", "cell": {"a": 4.106, "c": 18.445}, "sites": [["K", "2a", 0, 0, 0], ["Pu", "4e", 0, 0, 0.3351], ["F", "4d", 0, 0.5, 0.25], ["F", "8g", 0, 0.5, 0.0972]]}}, "notes_on_the_results": {"notes": ["Through its 8 F, Pu shares edges with 8 Pu. That count leaves out K.", "The relaxed crystal is itself among the listed phases, one from Alexandria.", "The magnetic order is undecided, since the lowest states are too close to rank with confidence.", "The starting structure's symmetry leaves electrons in a partly filled degenerate level, so strains that split it were tried too, and led to this state.", "Spin–orbit coupling, which the search of orders leaves out, splits an f shell's levels by itself, so the real crystal may gain nothing by distorting.", "A distortion to a lower symmetry strains the crystal by up to 0.8% and shifts atoms by up to 0.02 Å, which is averaged out in the structure that is given. Before that averaging, Pu has 8 F (4 at 2.39, 2 at 2.54 and 2 at 2.59 Å).", "Spin–orbit coupling's change in the states at the Fermi level is so large that it may come from a sharp peak in the density of states, and is then unreliable."]}, "run_times": {"relaxation_and_ground_state": ["The learned potential PET-OMat, first guess at the structure, which DFT may not use (9 atoms): 9 s on 4 vCPUs (Intel Xeon).", "r²SCAN single point, 15 runs (spin-polarised): from 17 s (9 atoms, 147 k-points, light settings) to 64 s (9 atoms, 576 k-points) on 4 vCPUs, summing to 9.4 min.", "r²SCAN single point, 10 runs (spin-polarised): from 10 s (18 atoms, 100 k-points, light settings) to 59 s (9 atoms, 576 k-points) on 16 vCPUs, summing to 3.8 min.", "r²SCAN relaxation, 4 runs (spin-polarised): from 33 s (9 atoms, 243 k-points, 4 steps) to 2.3 min (18 atoms, 135 k-points, 7 steps) on 16 vCPUs (AMD EPYC), summing to 4.7 min.", "r²SCAN single point with band energies (9 atoms, 576 k-points, bands at 282 k-points, spin-polarised): 74 s on 16 vCPUs (AMD EPYC).", "r²SCAN single point with density of states (9 atoms, 147 k-points, 1,176-point k-mesh for the density of states, spin-polarised): 32 s on 16 vCPUs (AMD EPYC).", "r²SCAN+SOC single point with density of states (9 atoms, 147 k-points, 1,176-point k-mesh for the density of states): 2.1 min on 16 vCPUs (AMD EPYC).", "Together these used 3.9 vCPU-hours."]}}